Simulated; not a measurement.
{"formula": "Y2CuP", "space_group": "Amm2", "property": "electric field gradients and quadrupole couplings", "method": {"name": "r²SCAN", "program": "dft", "known_error": "In our tests on 74 crystals, none a known magnet or with a U, 83 quadrupole couplings lay typically 10% from the measured ones, but small ones can be far off, and in four salts with nearly degenerate d orbitals Fe's Mössbauer splittings were mostly 1.6 to 3 times too large."}, "notes": ["The gradients are for atoms at rest. Vzz is the tensor's principal value of largest size. A coupling is the size of eQVzz/h, for the isotope's tabulated quadrupole moment Q (Stone, IAEA, INDC(NDS)-0833, 2021). A site's number counts its element's sites in the structure's order.", "The gradients are those of the magnetic state, whose order, uneven filling of the orbitals or slight distortion can give a site a gradient or an asymmetry that the structure's symmetry forbids. Where it makes a site's atoms differ, the largest is given. An NQR line leaves out the hyperfine field of that order, which would split it.", "The remaining notes are on the crystal's structure and ground state.", "r²SCAN can give a metal moments that are too large, or that the real one lacks, and can choose the wrong order."], "caution": "Some of these results are doubtful; see the notes after them.", "structure": {"cell": {"a": 3.957, "b": 3.978, "c": 10.643}, "sites": [["Y", "2a", 0, 0, 0], ["Y", "2b", 0.5, 0, 0.2862], ["Cu", "2a", 0, 0, 0.7107], ["P", "2b", 0.5, 0, 0.5707]], "relaxed_in": "r²SCAN", "starting_structure": "a calculated one from the Alexandria database"}, "values": {"sites": {"Y1": {"Vzz_1e21_V_per_m2": -2.5, "asymmetry": 0.17}, "Y2": {"Vzz_1e21_V_per_m2": -5.21, "asymmetry": 0.75}, "Cu": {"Vzz_1e21_V_per_m2": -2.52, "asymmetry": 0.41, "Vzz_axis": "along c", "isotope": "63Cu", "quadrupole_coupling_size_MHz": 13.4, "highest_NQR_line_MHz": 6.89}, "P": {"Vzz_1e21_V_per_m2": -2.45, "asymmetry": 0.06}}}, "ground_state": {"method": "r²SCAN", "program": "dft", "energy_above_hull_meV_per_atom": 89, "magnetic_order": "ferromagnetic"}, "notes_on_the_results": {"notes": ["By Löwdin's projections, Cu's d orbitals hold 9.68 electrons, and dxy + dx²−y² − (dxz + dyz)/2 − dz² is 0.00, with z along the axis of Vzz. These counts move charge from anions to cations, so they compare only between sites with like neighbours, and to about 0.03 electron. A positive imbalance makes Vzz more positive, but uneven p orbitals, which aren't counted, often outweigh it.", "At Y1, Y2 and P, a coarser mesh of k-points may change the gradient by up to a quarter, or by 0.04 × 10²¹ V/m² where it is small."]}, "run_times": {"this_property": ["r²SCAN single point with electric field gradients, 2 runs (4 atoms, spin-polarised): 68 s (5,040 k-points) and 2.3 min (12,348 k-points) on 16 vCPUs (AMD EPYC).", "r²SCAN single point (4 atoms, 2,600 k-points, spin-polarised): 55 s on 16 vCPUs (AMD EPYC).", "Together these used 70 vCPU-minutes."]}}